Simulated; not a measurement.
{"formula": "Ti5MnIr6", "space_group": "P2/m", "property": "magnetic moments under pressure", "method": {"name": "r²SCAN, from cells of slightly less and more volume with the shape and atoms relaxed, at 0 K", "program": "dft", "known_error": "In our tests of r²SCAN on three strongly magnetic metals, the net moment's fall with pressure was within 12% of the measured one in two of them, but three times too small in YFe₂, and in 29 crystals whose d ln m/d ln V was 1 or more, another meta-GGA found no magnetic order in half, and typically differed by a factor of two in the rest."}, "notes": ["The values leave out spin–orbit coupling.", "The remaining notes are on the crystal's structure and ground state.", "r²SCAN can give a metal moments that are too large, or that the real one lacks, and can choose the wrong order."], "structure": {"cell": {"a": 4.51, "b": 5.862, "c": 6.799, "beta": 100.19}, "sites": [["Ti", "1a", 0, 0, 0], ["Ti", "2m", 0.3121, 0, 0.6702], ["Ti", "2n", 0.3096, 0.5, 0.6783], ["Mn", "1b", 0, 0.5, 0], ["Ir", "2j", 0.5, 0.2485, 0], ["Ir", "4o", 0.1956, 0.2511, 0.3456]], "relaxed_in": "r²SCAN", "starting_structure": "a calculated one from the Alexandria database"}, "values": {"log_moment_slope_with_log_volume": 0.57, "hydrostatic_bulk_modulus_GPa": 234}, "ground_state": {"method": "r²SCAN", "program": "dft", "energy_above_hull_meV_per_atom": 7, "magnetic_order": "antiferromagnetic"}, "notes_on_the_results": {"notes": ["With 2% less and more volume (steps of 0.02 in ln V), and the shape and atoms relaxed, in the same magnetic order, the pressure changes by +4.90 and −4.48 GPa, which is a bulk modulus of 234 GPa. Each 1% of volume changes a by 0.30%, b by 0.35% and c by 0.36%, and the angles too.", "The integral of the spin density's size, which is 0.41 μB per atom, changes by −1.16% when squeezed and by +1.14% when stretched, so d ln m/d ln V is 0.57."]}, "run_times": {"this_property": ["r²SCAN relaxation in a fixed cell, 7 runs (24 atoms, 270 k-points, spin-polarised): from 2.2 min to 5.8 min (both of those: 4 steps) on 16 vCPUs, summing to 27 min."]}}